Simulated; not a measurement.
{"formula": "Ba2Lu2O5", "space_group": "P4/mmm", "property": "lattice thermal conductivity", "of": {"temperature_K": 300}, "method": {"name": "harmonic phonons by finite displacements in r²SCAN", "program": "Our DFT code for the forces and phonopy 4.13 for the interpolation, with our own scripts for the force constants and sums", "known_error": "In our tests of r²SCAN, 11 of 136 crystals with a measured structure had an imaginary mode, and in 7 crystals whose lowest mode was at 20i to 73i cm⁻¹, VASP's lay within 9 cm⁻¹ of it."}, "notes": ["The remaining notes are on the crystal's structure and ground state.", "The gap in r²SCAN is typically 20 to 30% too narrow, by our tests."], "caution": "Some of these results are doubtful; see the notes after them.", "values": {"conductivity_W_per_m_K": null}, "structure": {"cell": {"a": 4.307, "c": 8.331}, "sites": [["Ba", "1a", 0, 0, 0], ["Ba", "1b", 0, 0, 0.5], ["Lu", "2h", 0.5, 0.5, 0.2465], ["O", "1c", 0.5, 0.5, 0], ["O", "4i", 0, 0.5, 0.2869]], "relaxed_in": "r²SCAN", "starting_structure": "a calculated one from the Open Quantum Materials Database"}, "ground_state": {"method": "r²SCAN", "program": "our DFT code", "energy_above_hull_meV_per_atom": 68, "magnetic_order": "none"}, "notes_on_the_results": {"notes": ["No conductivity was calculated, since the Boltzmann equation needs every phonon to be real.", "There are imaginary modes at 6 of the 7 wavevectors that were calculated. The lowest calculated mode is 92i cm⁻¹ at R. It has 92% of its kinetic energy on O. O moves furthest. So the crystal would distort at 0 K, unless zero-point motion prevents it. Heat can make such a structure stable, which harmonic phonons can't show.", "The remaining notes are on the crystal's structure and ground state.", "Another structure of this formula, one built by analogy in space group Pbam, lies 38 meV per atom below the crystal."]}, "run_times": {"this_property": ["Our DFT code, r²SCAN single point, 11 runs (9 atoms, 144 k-points): 17 to 36 s each on 4 vCPUs (AMD EPYC), summing to 5.7 min.", "Our DFT code, r²SCAN single point, 28 runs: from 13 s (18 atoms, 72 k-points) to 51 s (36 atoms, 36 k-points) on 16 vCPUs (AMD EPYC), summing to 11 min.", "Our DFT code, r²SCAN DFPT permittivity and Born charges with their ground state (9 atoms, 100 k-points, further k-points of its own for the field's response): 13 s on 16 vCPUs (AMD EPYC).", "phonopy, phonon spectrum and thermal properties from given force constants (9 atoms): 2 s on 4 vCPUs (Intel Xeon).", "phonopy, phonon density of states from given force constants (9 atoms): 1 s on 4 vCPUs (Intel Xeon).", "Together these used 3.3 vCPU-hours."]}}